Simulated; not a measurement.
{"formula": "Ba2FeTeO6", "space_group": "C2/m", "property": "effective masses", "method": {"name": "r²SCAN+U without spin–orbit coupling or phonons, as the bare bands' conductivity masses, averaged over each edge's carriers at 300 K", "program": "The DFT code and BoltzTraP2 26.3.1"}, "notes": ["A carrier's mass is the harmonic mean over directions.", "The distance to the next band is the least at one k-point, among the states within 0.1 eV of the edge.", "The masses are averaged over magnetic domains.", "The moments are held in their order, which a real crystal may have lost at 300 K. Another order, even of nearly the same energy, can halve or double a heavy mass.", "Values are capped at 50 mₑ. A heavier mass is only rough, and the interpolation's noise can make it far too light.", "These masses can depend strongly on the U, and with the same U two codes differed by a quarter in one of our tests. Real carriers in such a crystal may hop as small polarons, which are left out.", "The remaining notes are on the crystal's structure and ground state.", "In our tests on oxides, the gap in r²SCAN with a U missed measured ones by 0.5 eV on average, and was about as often too wide as too narrow.", "r²SCAN+U can choose the wrong magnetic order, or give one to a crystal that really has none.", "With a U, an order of the d orbitals can distort a crystal far more than it really does."], "caution": "Some of these results are doubtful; see the notes after them.", "structure": {"cell": {"a": 10.162, "b": 5.891, "c": 10.12, "beta": 108.84}, "sites": [["Ba", "4i", 0.1277, 0, 0.386], ["Ba", "4i", 0.2867, 0, 0.8457], ["Fe", "4i", 0.4003, 0, 0.2103], ["Te", "2a", 0, 0, 0], ["Te", "2d", 0, 0.5, 0.5], ["O", "4i", 0.1833, 0, 0.1348], ["O", "4i", 0.3867, 0, 0.6218], ["O", "8j", 0.0557, 0.2316, 0.893], ["O", "8j", 0.1158, 0.2713, 0.6197]], "relaxed_in": "r²SCAN+U (U = 2.5 eV on Fe)", "starting_structure": "a calculated one from the Alexandria database"}, "values": {"electron_mass_mₑ": 0.59, "electron_masses_by_direction_mₑ": {"at 2° from the normal to the bc plane": 0.57, "along b": 0.58, "at 2° from c": 0.6}, "electron_density_of_states_mass_mₑ": 0.56, "effective_density_of_conduction_states_at_300_K_per_cm3": 1e+19, "distance_to_the_next_conduction_band_of_its_spin_eV": 0.66, "hole_mass_mₑ": 18, "hole_masses_by_direction_mₑ": {"at 5° from a": 12, "along b": 14, "at 5° from the normal to the ab plane": "over 50"}, "hole_density_of_states_mass_mₑ": 9.0, "effective_density_of_valence_states_at_300_K_per_cm3": 6.7e+20, "distance_to_the_next_valence_band_of_its_spin_eV": 0.08}, "ground_state": {"method": "r²SCAN+U", "program": "dft", "energy_above_hull_meV_per_atom": 37, "magnetic_order": "antiferromagnetic"}, "notes_on_the_results": {"notes": ["Holes: 11.9 mₑ at 5° from a, 14.5 along b and 71 at 5° from the normal to the ab plane, with a harmonic mean of 17.9. Their density-of-states mass, with all bands and valleys, is 8.98 mₑ. At the edge's own wavevector, the next band of its spin lies 0.20 eV lower. Among the states within 0.1 eV of the edge, that vertical distance falls to about 0.08 eV.", "The magnetic cell is twice as large as the crystal's primitive cell. That folds the bands, so the next band can be the same one, brought from another wavevector.", "The remaining notes are on the crystal's structure and ground state.", "The crystal's relaxation began in space group R-3m with 20 atoms in the primitive cell, and didn't keep that symmetry."], "on_the_method": {"known_error": "We have no test on magnets or on bands as narrow as its holes', whose masses depend strongly on the functional and the U, and whose real carriers often hop as small polarons."}}, "run_times": {"this_property": ["r²SCAN+U single point with band energies, 5 runs (40 atoms, 96 k-points, spin-polarised): from 87 s (bands at 50 k-points) to 3.9 min (bands at 320 k-points) on 16 vCPUs (AMD EPYC), summing to 14 min.", "BoltzTraP2, band interpolation and Boltzmann transport (40 atoms, 6 bands, 344 irreducible k-points): 5 s on 4 vCPUs (AMD EPYC).", "Together these used 3.8 vCPU-hours."]}}